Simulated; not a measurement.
{"formula": "NbVAl2", "space_group": "P4/mmm", "property": "magnetic moments under pressure", "method": {"name": "r²SCAN, from cells of slightly less and more volume with the shape and atoms relaxed, at 0 K", "program": "dft", "known_error": "In our tests of r²SCAN on three strongly magnetic metals, the net moment's fall with pressure was within 12% of the measured one in two of them, but three times too small in YFe₂, and in 29 crystals whose d ln m/d ln V was 1 or more, another meta-GGA found no magnetic order in half, and typically differed by a factor of two in the rest."}, "notes": ["The remaining notes are on the crystal's structure and ground state.", "r²SCAN can give a metal moments that are too large, or that the real one lacks, and can choose the wrong order."], "values": {"log_moment_slope_with_log_volume": 2.79, "hydrostatic_bulk_modulus_GPa": 143}, "structure": {"cell": {"a": 3.894, "c": 4.108}, "sites": [["Nb", "1a", 0, 0, 0], ["V", "1c", 0.5, 0.5, 0], ["Al", "2e", 0, 0.5, 0.5]], "relaxed_in": "r²SCAN", "starting_structure": "a calculated one from the Alexandria database"}, "ground_state": {"method": "r²SCAN", "program": "dft", "energy_above_hull_meV_per_atom": 76, "magnetic_order": "antiferromagnetic"}, "notes_on_the_results": {"notes": ["With 2% less and more volume (steps of 0.02 in ln V), and the shape and atoms relaxed, in the same magnetic order, the pressure changes by +2.98 and −2.75 GPa, which is a bulk modulus of 143 GPa. Each 1% of volume changes a by 0.35% and c by 0.30%.", "The integral of the spin density's size, which is 0.41 μB per atom, changes by −5.60% when squeezed and by +5.57% when stretched, so d ln m/d ln V is 2.79."]}, "run_times": {"this_property": ["r²SCAN relaxation in a fixed cell, 5 runs (8 atoms, 686 k-points, spin-polarised, 1 step): 8 to 10 s each on 16 vCPUs (AMD EPYC), summing to 45 s."]}}